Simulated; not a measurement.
{"formula": "Hf4MnIn3", "space_group": "P4/mmm", "property": "magnetic ground state among collinear orders", "method": {"name": "r²SCAN", "program": "dft", "known_error": "On metals of V to Ni other than oxides and halides in our tests, it told rightly whether a magnet has a net moment or is an antiferromagnet in 82 of 96, made strong magnets' net moments 14% too large on average, and gave moments to 13 of 22 that have no magnetic order. Its competing phases and elements may have used any of our builds. Put on one zero, their energies agreed within 0.13 meV per atom in nine of ten, but about one magnetic run in fifty ended in another state."}, "notes": ["The moments are spins alone, and a site's is that within a sphere whose radius is about 0.4 of its atom's shortest bond.", "A label such as Hf1 counts that element's sites, in the structure's order.", "The values with spin–orbit coupling rest on a further run, with no atom moved and the spins started along c. All the others leave it out.", "The polarisation is averaged over about 0.1 eV.", "Moments that are too large can reverse the polarisation's sign, as they do in iron.", "In our tests r²SCAN made most magnetic metals' net moments too large, a few by over half. A weak moment can be several times too large, and even a large one may not be real."], "caution": "Some of these results are doubtful; see the notes after them.", "values": {"magnetic_order": "ferromagnetic", "kind_of_order_is_decided_in_this_method": false, "net_moment_μB_per_formula_unit": 2.17, "magnetisation_T": 0.15, "site_moments_μB": {"Hf1": -0.41, "Mn": 3.55}, "spin_polarisation_at_fermi_level_percent": 5, "with_spin_orbit": {"sizes_of_spin_moments_μB": {"Hf": {"from": 0.05, "to": 0.4}, "Mn": 3.54}, "net_spin_moment_μB_per_formula_unit": 2.04}, "without_it_on_the_same_k_points": {"sizes_of_spin_moments_μB": {"Hf": {"from": 0.05, "to": 0.4}, "Mn": 3.54}, "net_spin_moment_μB_per_formula_unit": 2.03}, "list_of_orders": [{"order": "spins opposed in none of the Mn–Mn pairs at 3.09 Å and all at 17.33 Å", "energy_meV_per_magnetic_atom": -4.4}, {"order": "parallel spins", "energy_meV_per_magnetic_atom": 0}, {"order": "spins opposed in half of the Mn–Mn pairs at 3.09 Å and all at 17.33 Å", "energy_meV_per_magnetic_atom": 310}, {"order": "spins opposed in all of the Mn–Mn pairs at 3.09 Å and none at 17.33 Å", "energy_meV_per_magnetic_atom": 368}]}, "structure": {"cell": {"a": 3.086, "c": 17.331}, "sites": [["Hf", "2g", 0, 0, 0.1088], ["Hf", "2g", 0, 0, 0.3721], ["Mn", "1c", 0.5, 0.5, 0], ["In", "1d", 0.5, 0.5, 0.5], ["In", "2h", 0.5, 0.5, 0.2426]], "relaxed_in": "r²SCAN", "starting_structure": "a calculated one from the Alexandria database"}, "ground_state": {"method": "r²SCAN", "program": "dft", "energy_above_hull_meV_per_atom": 32}, "notes_on_the_results": {"notes": ["By their coarse meshes of k-points, the list's energies can be several meV off.", "The magnetic order is undecided, since the lowest states are too close to rank with confidence. One of them has opposed spins and no net moment, and the values are for another. The opposed moments on Hf are too small to count in the order's name, and over 0.5 μB they would make it ferrimagnetic.", "No state is clearly lower than this one, of those found from 18 collinear starts. The list's distances and energies, per Mn, are from rougher runs with fewer k-points, on one structure close to the final one. With the two compared states relaxed and with the full k-points, the best other state lies 0.1 meV per Mn lower. That is so slight that parallel spins are shown by convention."]}}